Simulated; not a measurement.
{"formula": "Rb3K3PuBr8", "space_group": "R-3m", "property": "magnetic ground state among collinear orders", "method": {"name": "r²SCAN+U (U = 1 eV on Pu)", "program": "dft", "known_error": "Our tests don't give its error for the magnetic order of a compound of Np or Pu, and it can choose the wrong order, or give one to a crystal that really has none."}, "notes": ["The moments are spins alone, and a site's is that within a sphere whose radius is about 0.4 of its atom's shortest bond.", "The values with spin–orbit coupling rest on a further run, with no atom moved and the spins started along c. All the others leave it out. A small change in an actinide's spin doesn't show that the coupling matters little.", "In our tests, r²SCAN+U put plutonium's dihalides, Pu₂Cl₅ and Pu₂Br₅ 40 to 110 meV per atom below mixtures of the metal and the trihalide. That is doubtful, since a study of the phase diagram of Pu and PuCl₃ found no lower chloride (Los Alamos report LADC-5728).", "The moments on plutonium are the spins alone, without the orbital moment, which opposes the spin and is usually as large or larger. The real moments on plutonium, and their order, may be quite different, or they may vanish. With five 5f electrons plutonium's real moment is about 1 μB at most, and with six it is zero, so a larger spin here doesn't mean a larger real moment.", "The ground state's two gaps alone don't show whether spin–orbit coupling has inverted the bands.", "With spin–orbit coupling a gap in r²SCAN+U is usually too narrow, unless the bands are inverted, so it needn't be nearer the real one than the gap without."], "caution": "Some of these results are doubtful; see the notes after them.", "values": {"magnetic_order": "ferromagnetic", "kind_of_order_is_decided_in_this_method": false, "net_moment_μB_per_formula_unit": 6.0, "magnetisation_T": 0.11, "site_moments_μB": {"Pu": 5.61}, "with_spin_orbit": {"sizes_of_spin_moments_μB": {"Pu": 5.44}, "net_spin_moment_μB_per_formula_unit": 5.87}, "without_it_on_the_same_k_points": {"sizes_of_spin_moments_μB": {"Pu": 5.61}, "net_spin_moment_μB_per_formula_unit": 6.0}, "list_of_orders": [{"order": "parallel spins", "energy_meV_per_magnetic_atom": 0}, {"order": "spins opposed in none of the Pu–Pu pairs at 9.47 Å and all at 9.62 Å", "energy_meV_per_magnetic_atom": 0.1}, {"order": "spins opposed in 2/3 of the Pu–Pu pairs at 9.47 Å and 1/3 at 9.62 Å", "energy_meV_per_magnetic_atom": 0.1}, {"order": "spins opposed in 2/3 of the Pu–Pu pairs at 9.47 Å and 2/3 at 9.62 Å", "energy_meV_per_magnetic_atom": 0.2}]}, "structure": {"cell": {"a": 9.469, "c": 23.741}, "sites": [["Rb", "9d", 0.5, 0, 0.5], ["K", "9e", 0.5, 0, 0], ["Pu", "3a", 0, 0, 0], ["Br", "6c", 0, 0, 0.2543], ["Br", "18h", 0.1534, 0.8466, 0.0725]], "relaxed_in": "r²SCAN+U (U = 1 eV on Pu)", "starting_structure": "a calculated one from the Alexandria database"}, "ground_state": {"method": "r²SCAN+U", "program": "dft", "energy_above_hull_meV_per_atom": 0}, "notes_on_the_results": {"notes": ["By their coarse meshes of k-points, the list's energies can be several meV off.", "The lowest calculated mixture of competing phases rests on the fitted energy of Pu, with which that metal's compounds can be off by 1 eV for each of its atoms. Alloys and other metal-rich compounds of Pu are left out in r²SCAN+U, and one of them might lower the mixture.", "The magnetic order is undecided, since the lowest states are too close to rank with confidence. One of them has opposed spins and no net moment, and the values are for another. The spins lie 9.5 Å or more apart and hardly couple, so they would be paramagnetic at all but the lowest temperatures.", "This is the lowest state found from four collinear starts. The list's distances and energies, per Pu, are from rougher runs with fewer k-points, on the structure relaxed from parallel spins. With the full k-points, and relaxed only where that promised a gain, the best other state lies 0.1 meV per Pu higher. The gap depends on the order: in r²SCAN+U and on the same k-points, another state, with opposed spins and no net moment, has a gap that is 0.05 eV wider.", "The electrons with a U may settle in several states, and this is the lowest that a search found in this cell."]}}